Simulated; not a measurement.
{"formula": "Ti6Sn2P", "space_group": "P-62m", "property": "orbital make-up of the electronic states", "method": {"name": "r²SCAN, with Löwdin's projections of the states", "program": "our DFT code", "known_error": "In our tests on 61 crystals, our DFT code and VASP agreed within 0.05 eV on a centre and 1 point on a share nine times in ten, but another choice of orbitals often changes a share by 10 to 60% of itself, and typically moves a centre by 0.1 eV, or by 0.3 for an early metal's d and 0.7 for a metal's p."}, "notes": ["Our DFT code projects the states on free atoms' orbitals, made orthogonal by Löwdin's method, and our own script averages over energy, so counts and shares are approximate.", "A shell's centre is the mean energy of the middle 80% of its filled states, over all its element's atoms, and its marks are the means around their 10% and 90% points. Its count includes its share of the bonds, so a formally empty shell has one too.", "Energies are from the Fermi level, and states are counted down to −17 eV. A shell may have gaps between its marks, so its centre is a mean and needn't be a level. Weight in a distant band can pull a mark far out, and the centre too.", "Densities of states are of both spins, and are converged to about 5%, except beside narrow peaks and in dips. Those at the Fermi level are averaged over about 0.1 eV, so beside a steep edge they take in its tail.", "The rest of the states lies in shells that aren't named, such as most elements' outer s, or in no orbital, as between the atoms. Most metals' empty p shells aren't projected on, so their neighbours' counts and shares take in part of that weight.", "These states are calculated without spin–orbit coupling, which would split Sn 5p."], "structure": {"cell": {"a": 7.143, "c": 3.557}, "sites": [["Ti", "3f", 0.2371, 0, 0], ["Ti", "3g", 0.6265, 0, 0.5], ["Sn", "2c", "1/3", "2/3", 0], ["P", "1b", 0, 0, 0.5]], "relaxed_in": "r²SCAN", "starting_structure": "a calculated one from the Open Quantum Materials Database"}, "values": {"filled_shells": {"Ti 3d": {"electrons_per_atom": 3.0, "centre_eV": -1.5, "lower_mark_eV": -4.6, "upper_mark_eV": -0.4}, "Sn 5s": {"electrons_per_atom": 1.4, "centre_eV": -8.15, "lower_mark_eV": -9.3, "upper_mark_eV": -5.3}, "Sn 5p": {"electrons_per_atom": 3.2, "centre_eV": -2.91, "lower_mark_eV": -5.0, "upper_mark_eV": -1.4}, "P 3p": {"electrons_per_atom": 3.8, "centre_eV": -4.62, "lower_mark_eV": -5.6, "upper_mark_eV": -3.1}}, "states_at_the_fermi_level_per_eV_per_atom": 0.66, "mean_states_per_eV_per_atom_in_ranges_from_the_fermi_level": {"−1.5 to 0 eV": 1.01, "−0.3 to 0 eV": 0.48, "0 to 0.3 eV": 0.69, "0 to 1.5 eV": 0.86}, "shares_at_the_fermi_level_percent": {"Ti 3d": 90, "Sn 5p": 4, "P 3p": 1, "the rest": 5}, "states_at_the_fermi_level_per_eV_per_atom_of_its_element": {"Ti 3d": 0.9, "Sn 5s": 0.004, "Sn 5p": 0.11, "P 3p": 0.049}}, "ground_state": {"method": "r²SCAN", "program": "our DFT code", "energy_above_hull_meV_per_atom": 0, "magnetic_order": "none"}, "notes_on_the_results": {"notes": ["Within 1.5 eV of the Fermi level the density of states, per eV and atom and averaged over about 0.1 eV, is highest (1.92) at −1.10 eV. It stays above half of that from −1.28 to −0.68 eV. Within 1.5 eV of the Fermi level it is lowest (0.41) at the lower end of that range."]}, "run_times": {"this_property": ["Our DFT code, r²SCAN single point with density of states (9 atoms, 360 k-points, 2,178-point k-mesh for the density of states): 20 s on 16 vCPUs (AMD EPYC)."]}}